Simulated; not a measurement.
{"formula": "AuAlSe2", "space_group": "Ibam", "property": "point defect", "of": {"defect": "Mg on Al's site"}, "method": {"name": "r²SCAN+rVV10 supercell at one k-point, searched from several starting structures in PBEsol, corrected for its size, and set against HSE06's band edges", "program": "VASP 6.6.1, with our DFT code for the band edges and the permittivity, and pydefect 0.10.1 for the correction", "known_error": "Twenty-four acceptors' levels were 0.26 eV from measured ones on average, and mostly too deep; formation energies were 0.5 eV off for Schottky and Frenkel pairs, nearly all in halides, and a like calculation of neutral oxygen vacancies was 0.8 eV off."}, "notes": ["Charges from +1 to −1 were calculated, in a supercell of 48 atoms whose images lie 11.3 Å apart. There, at one mean-value k-point, away from Γ, VASP relaxed eight defect structures with PBEsol, and then, with r²SCAN+rVV10, the best at each charge that the defect held. A relaxation stops, often at its first step in the second functional, once it is predicted to gain under 4 meV more in the first or 8 meV in the second, and that gain is counted. One that runs out of steps may have up to 50 meV left. The size correction (after Kumagai and Oba) uses a static permittivity of 5.9 to 9.5 by axis.", "Only the nearest neighbours are listed, so longer bonds may be left out.", "The remaining notes are on the crystal's structure and ground state.", "The gap in r²SCAN+rVV10 is typically 20 to 30% too narrow, by our tests.", "With spin–orbit coupling a gap in r²SCAN+rVV10 is usually too narrow, so it needn't be nearer the real one than the gap without."], "caution": "The crystal's structure or ground state is in some doubt; see the notes after the results.", "values": {"host_band_gap_eV": 2.03, "stable_charges": [0, -1], "transition_levels": [{"charges": "0/-1", "above_valence_band_eV": 0.07, "below_conduction_band_eV": 1.97, "kind": "shallow acceptor"}], "formation_energy_with_fermi_level_at_valence_band_top_eV": {"0": 0.82, "-1": 0.89}, "formation_energy_with_fermi_level_in_mid_gap_eV": -0.13, "growth_for_these_energies": {"favours_the_defect": "most", "chemical_potentials_from_elements_at_0_K_eV": {"Mg": -2.9, "Al": -2.23}, "in_equilibrium_with": ["elemental Au", "solid AuSe from the Materials Project", "solid Al₂Se₃ (structure by analogy)", "solid MgAl₂Se₄ (structure by analogy)"]}}, "structure": {"cell": {"a": 6.598, "b": 9.407, "c": 6.189}, "sites": [["Au", "4c", 0, 0, 0], ["Al", "4b", 0.5, 0, 0.25], ["Se", "8j", 0.1911, 0.3551, 0]], "relaxed_in": "r²SCAN+rVV10", "starting_structure": "a guess, made by putting other elements into another crystal's structure, and relaxing or resizing it with learned potentials"}, "ground_state": {"method": "r²SCAN+rVV10", "program": "our DFT code", "energy_above_hull_meV_per_atom": 1, "magnetic_order": "none"}, "notes_on_the_results": {"notes": ["Aligned by the mean electrostatic potential, HSE06's valence-band top lies 0.30 eV below r²SCAN+rVV10's, and its conduction-band bottom 0.14 eV above r²SCAN+rVV10's, whose gap is 1.60 eV with the supercell's settings. These values leave out spin–orbit coupling, which narrows the ground state's gap by 0.13 eV. Unless it is said below, a deep level stays put while those edges move, so its depth changes by that edge's shift.", "The level (0/−1) is shallow: no deeper state of its hole was found by a search that began in PBEsol, and a hydrogen-like model with a calculated band mass of 0.31 free-electron masses binds it by roughly 0.066 eV.", "At a charge of −1, it has 4 Se at 2.57 Å and 2 Al at 3.09 Å, where Al had 4 Se at 2.42 Å and 2 Al at 3.09 Å.", "With the Fermi level less than 1.15 eV below the conduction-band bottom its energy is below zero, so it would form until it had pushed the Fermi level back.", "The remaining notes are on the crystal's structure and ground state.", "Only estimates put some other structures of this formula higher, so one may still be lower. They rest partly on a stored DFT result in our DFT code's r²SCAN+D4, shifted by a fit to the scale of our DFT code's r²SCAN+rVV10, and partly on a structure that a learned potential relaxed, and DFT didn't."]}, "run_times": {"this_property": ["Our DFT code, r²SCAN single point, 2 runs (8 atoms): 5 s (48 k-points) and 9 s (192 k-points) on 4 vCPUs (AMD EPYC).", "Our DFT code, r²SCAN single point with band energies, 5 runs (8 atoms, 48 k-points): from 5 s (bands at 7 k-points) to 16 s (bands at 76 k-points) on 4 vCPUs (AMD EPYC), summing to 38 s.", "Our DFT code, HSE06 single point with band energies (8 atoms, 48 k-points, bands at 2 k-points): 20 s on 16 vCPUs (AMD EPYC).", "Our DFT code, r²SCAN single point with band energies (8 atoms, 5×5×5 k-mesh, bands at 4 k-points): 9 s on 4 vCPUs (Intel Xeon).", "Our DFT code, r²SCAN DFPT Γ-point phonons, permittivity and Born charges with their ground state (8 atoms, 72 k-points, further k-points of its own for the field's response): 40 s on 16 vCPUs (Intel Xeon).", "pydefect, finite-size charge corrections, 8 runs: 3 to 4 s each on 4 vCPUs (Intel Xeon), summing to 28 s.", "Its runs, timed or not, include those on the perfect crystal, and any on an element, but not those behind its hull of competing phases."]}}